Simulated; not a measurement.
{"material": "amorphous Zr₆₇W₃₃", "nominal_atomic_percent": {"W": 33.0, "Zr": 67.0}, "how_its_cells_were_made": "The learned potential PET-MAD-S 1.6 cooled 6 melts of about 100 atoms (starting temperature 2200 to 2500 K) at 17 to 52 K/ps, with its pressure corrected to DFT's, to 45% of their starting temperature, and then to 300 K in a few ps. VASP, in r²SCAN at one k-point, without spin, then relaxed each glass's atoms and volume at 0 K. So fast a quench leaves more disorder than a real glass has, and the composition may really crystallise or unmix.", "cell": "Number 1 of 6. One cell's values scatter about the glass's.", "atoms_in_the_cell": {"W": 33, "Zr": 67}, "structure": {"method": "A learned potential's quench, relaxed in r²SCAN by VASP.", "cubic_cell_side_angstrom": 12.755, "positions_angstrom": {"W": [[6.88, 6.69, 0.25], [9.86, 10.28, 3.06], [1.03, 5.84, 7.12], [4.44, 11.19, 1.45], [12.2, 11.2, 1.97], [1.67, 12.25, 0.85], [6.76, 3.85, 0.86], [5.56, 10.42, 9.46], [8.43, 11.9, 4.88], [6.59, 4.79, 8.9], [0.33, 3.31, 11.01], [2.05, 11.63, 3.39], [6.15, 11.91, 11.9], [4.73, 12.4, 7.43], [1.65, 3.35, 7.88], [2.22, 0.79, 8.06], [4.0, 8.42, 9.32], [6.6, 9.41, 12.43], [4.58, 9.75, 6.78], [12.52, 8.51, 6.08], [5.96, 1.12, 1.34], [0.04, 10.89, 11.94], [3.9, 9.72, 3.63], [0.2, 6.62, 1.52], [5.42, 8.38, 1.95], [4.28, 0.26, 9.94], [4.19, 3.17, 0.6], [0.45, 0.6, 6.13], [11.12, 9.67, 10.47], [7.07, 11.03, 7.03], [1.64, 2.21, 0.41], [3.82, 0.7, 12.46], [4.81, 5.56, 1.52]], "Zr": [[9.39, 3.04, 1.47], [3.12, 4.62, 5.46], [11.61, 4.47, 8.72], [2.07, 5.22, 12.66], [11.82, 5.89, 11.55], [8.95, 6.24, 8.58], [9.82, 5.85, 1.09], [2.86, 6.98, 2.64], [4.78, 2.67, 8.18], [11.52, 8.73, 0.76], [11.74, 7.58, 8.78], [4.13, 5.98, 7.91], [6.47, 7.45, 10.2], [0.46, 6.06, 4.28], [8.32, 6.73, 5.54], [9.65, 9.37, 6.52], [11.8, 0.76, 0.12], [10.67, 4.34, 3.73], [2.12, 11.04, 6.0], [9.21, 7.81, 11.57], [11.61, 11.35, 4.94], [2.72, 7.85, 5.6], [12.25, 3.78, 1.17], [6.96, 1.29, 6.45], [7.59, 5.43, 3.1], [12.33, 11.07, 8.13], [3.42, 1.13, 2.57], [2.13, 3.93, 2.72], [10.72, 7.73, 3.76], [3.42, 10.69, 11.62], [6.96, 9.39, 4.55], [8.56, 2.72, 8.82], [7.17, 11.28, 2.08], [2.61, 10.96, 8.95], [2.01, 9.41, 1.18], [4.07, 7.77, 12.25], [1.7, 5.86, 9.78], [5.32, 12.13, 4.55], [0.63, 9.15, 3.59], [8.33, 0.95, 12.55], [6.28, 4.54, 6.16], [1.28, 0.39, 10.74], [3.23, 1.53, 5.6], [0.22, 1.15, 3.14], [8.17, 4.81, 11.23], [10.44, 2.9, 11.19], [7.2, 0.1, 9.41], [6.05, 2.3, 11.14], [8.4, 10.03, 9.62], [5.23, 3.39, 3.5], [11.0, 6.07, 6.27], [1.62, 8.55, 8.1], [10.39, 1.44, 5.19], [6.56, 8.0, 7.36], [5.26, 6.8, 4.57], [1.1, 8.37, 11.25], [4.96, 5.12, 11.22], [9.59, 12.4, 7.53], [9.15, 3.8, 6.28], [10.57, 12.41, 10.36], [9.86, 0.13, 2.45], [0.06, 3.35, 5.66], [11.91, 1.67, 8.41], [7.67, 1.81, 3.62], [2.97, 2.97, 10.52], [9.45, 10.79, 12.71], [8.37, 8.38, 1.93]]}}, "density": {"method": "The volume that VASP's r²SCAN gave after the learned potential's quench.", "known_error": "Against 31 measured amorphous metals it was 3% high on average, and its root-mean-square error in a change was 9%.", "g_per_cm3": 9.75}, "resistivity": {"method": "Calculated by the Kubo–Greenwood formula, in r²SCAN without spin, by our plane-wave PAW DFT code, at 500 eV on a shifted 3×3×3 mesh. The formula's delta function is broadened to a half-width of 0.1 eV at 1/e of its height. The conductivity is averaged over the axes. The structure is VASP's relaxed one, with no thermal motion, so the temperature enters only by the Fermi function. Spin–orbit coupling, localisation beyond the cell, and a real sample's impurities, voids and surfaces are left out.", "known_error": "It narrowly missed our bar on 93 measured amorphous metals with under 40% of Mn, Fe and Co. It was about 10% low on average, and the root-mean-square error of the logarithm was 26% (32% among films), against 53% for one constant. By a split made afterwards, the 71 that are based on transition metals give 21% against 28%, with 83% of clearly different pairs in the right order, where our bar is 85%. All ten that measure over 300 µΩ cm came out at 0.4 to 0.7 of that. Only one of the 93 held nitrogen, and none was a boride or phosphide of an early transition metal.", "cautions": ["Some of these results are doubtful; see the notes after them."], "at_300_k_microohm_cm": 139.0, "at_other_broadenings_microohm_cm": {"0.05 eV": 136.0, "0.2 eV": 139.0, "0.4 eV": 134.0}, "notes_on_the_results": {"cautions": ["In this cell, Bragg reflections are stronger than in most of our glasses, and such partial order can lower the resistivity.", "Among the checked alloys that were calculated at 100 to 200 µΩ cm, one constant did as well as this method (22%), so a small difference from another such alloy may not be real."]}}, "density_of_states": {"method": "Our sums over the same levels, in r²SCAN without spin, by our plane-wave PAW DFT code, each broadened by exp(−x²/s²) with s = 0.15 eV, and counting both spins.", "known_error": "It wasn't checked against measurements. A measured Sommerfeld coefficient is larger than the bare one, by the electrons' coupling to vibrations and spins.", "at_the_fermi_level_per_ev_and_atom": 1.0}, "run_times": ["r²SCAN ground state and Kubo–Greenwood sums in our DFT code (100 atoms): 389 s on 16 vCPUs (AMD EPYC)."]}